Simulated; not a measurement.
{"formula": "ZnGeSb2", "space_group": "I-42d", "property": "second-order optical susceptibility", "method": {"name": "r²SCAN perturbation theory to third order, for the electrons at low frequency with the ions held, on the structure from r²SCAN+rVV10", "program": "The DFT code, with our own scripts for the figures over directions", "known_error": "The error of these figures isn't known, since our tests against measurement counted no such run."}, "notes": ["The response has local fields but no excitons, and keeps r²SCAN's own gap, which is about 0.2 eV on its k-mesh, though a mesh can miss the band edges.", "A direction in square brackets is a lattice vector's.", "The remaining notes are on the crystal's structure and ground state.", "With spin–orbit coupling a gap in r²SCAN+rVV10 is usually too narrow, so it needn't be nearer the real one than the gap without."], "caution": "Some of these results are doubtful; see the notes after them.", "structure": {"cell": {"a": 6.089, "c": 12.104}, "sites": [["Zn", "4a", 0, 0, 0], ["Ge", "4b", 0, 0, 0.5], ["Sb", "8d", 0.2455, 0.25, 0.125]], "relaxed_in": "r²SCAN+rVV10", "starting_structure": "a calculated one, made by putting other elements into a structure from the Materials Project or the Crystallography Open Database and relaxing it with the learned potential PET-OMat"}, "values": {"powder_d_pm_per_V": null, "largest_d_with_pump_and_harmonic_polarised_alike_pm_per_V": null}, "ground_state": {"method": "r²SCAN+rVV10", "program": "dft", "energy_above_hull_meV_per_atom": 15, "magnetic_order": "none"}, "notes_on_the_results": {"notes": ["This run failed a check, so its figures are only in these notes, as calculated, and aren't given as values. In r²SCAN+rVV10 the gap is only 0.23 eV, under our limit of 0.3 eV, below which a response of third order may be far off. In r²SCAN+rVV10 the least direct gap is only 0.23 eV, under our limit of 0.7 eV, below which a response of third order depends strongly on the gap, and may not be converged.", "d = χ⁽²⁾/2 in pm/V, with x, y and z along a, b and c: d₁₄ = +785, and symmetry gives the rest.", "Kurtz and Perry's root mean square over orientations, as for a powder, is 663 pm/V. With the pump and its harmonic polarised alike, d reaches 906 pm/V, along [221].", "The electrons' refractive index at low frequency is 4.258 for light polarised across c and 4.348 along it. Miller's ratio, the powder's d over the cube of the mean susceptibility of 17.4, is 0.126 pm/V. The run bounds its own numerical error at 0.60 pm/V in an entry of d.", "Spin–orbit coupling, which this response leaves out, closes the crystal's calculated gap, and if it closes the real one these values don't hold.", "The remaining notes are on the crystal's structure and ground state.", "In r²SCAN+rVV10, a gap as narrow as this crystal's is often half the real one, or less."]}, "run_times": {"this_property": ["r²SCAN DFPT Raman tensors and χ⁽²⁾ with their ground state (8 atoms, 4×4×4 k-mesh, 9×9×9 k-mesh for the density and further k-points of its own for the field's response): 27 min on 16 vCPUs (AMD EPYC)."]}}